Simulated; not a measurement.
{"formula": "MgIn2F8", "space_group": "C2/m", "property": "spin–orbit splittings at the band edges", "method": {"name": "r²SCAN with spin–orbit coupling", "program": "dft", "known_error": "In our tests on 11 semiconductors with no atom heavier than tellurium, r²SCAN's split-off energies were typically 5% under the measured ones (in Carrier and Wei, arXiv:cond-mat/0403409), while its gaps are usually too narrow, and its spin splittings have had only one test against measurement (Sakano et al., arXiv:1205.3005)."}, "notes": ["The bands, and so the gap, were made self-consistent with spin–orbit coupling, with no atom moved.", "The crystal has an inversion, which with time reversal keeps every level twofold, so no band's spins are split.", "Coordinates of k are in the reciprocal axes of the conventional cell.", "The remaining notes are on the crystal's structure and ground state.", "The gap of a halide in r²SCAN is typically 25 to 35% too narrow, by our tests."], "structure": {"cell": {"a": 8.786, "b": 6.647, "c": 4.844, "beta": 106.1}, "sites": [["Mg", "2a", 0, 0, 0], ["In", "4i", 0.3212, 0, 0.5779], ["F", "4i", 0.1472, 0, 0.7768], ["F", "4i", 0.4294, 0, 0.2357], ["F", "8j", 0.1439, 0.1943, 0.2746]], "relaxed_in": "r²SCAN", "starting_structure": "a calculated one from the Alexandria database"}, "values": {"r²SCAN_gap_without_the_coupling_eV": 4.96, "r²SCAN_gap_with_the_coupling_eV": 4.96, "valence_top_at": "zone-boundary point k = (0, 0, 0.5)", "conduction_bottom_at": "Γ", "valence_spin_splitting_meV": 0, "valence_spin_splitting_coefficient_α_eV_Å": 0, "conduction_spin_splitting_meV": 0, "conduction_spin_splitting_coefficient_α_eV_Å": 0}, "ground_state": {"method": "r²SCAN", "program": "dft", "energy_above_hull_meV_per_atom": 22, "magnetic_order": "none"}, "notes_on_the_results": {"notes": ["Without the coupling, neither edge is a threefold level that lies clear of the other bands, so no split-off energy is given."]}, "run_times": {"this_property": ["r²SCAN+SOC single point with band energies (11 atoms, 64 k-points, with a search for the band edges over many further k-points): 9 s on 16 vCPUs (AMD EPYC)."]}}